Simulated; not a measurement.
{"series": "O at the N vacancy of Al₀.₂₅Ga₀.₇₅N in a stack of Si₃N₄ on the polar faces of Al₀.₂₅Ga₀.₇₅N, by its depth at interface 1, the metal face, (0001), of Al₀.₂₅Ga₀.₇₅N under Si₃N₄", "what_changes": "its depth, and with it the local bonds and strain, which differ from site to site", "about": "These values are gathered from the members' own records, and the series may have further members that aren't given here. A pair of members is compared in the methods that have both. The methods disagree on it if two put it in opposite orders, each by more than any stated margin, and it's otherwise too close to tell if one is within that margin. Signs are counted likewise. A percentage is null where the mean size is within the margin. Agreement between methods doesn't show that they're right.", "quantities": [{"quantity": "the binding energy against the free atoms or radicals, in eV, with the Fermi level at mid-gap in Al₀.₂₅Ga₀.₇₅N", "methods_and_checks": ["Plane-wave PAW DFT, with waves that fade out about a cutoff of 510 eV and end at 561, the one k-point (¼, ¼, ¼) and 0.01 eV of Gaussian smearing. The meta-GGA r²SCAN and the screened hybrid HSE06 each relaxed all the atoms, at a fixed lattice. The learned potential PET-MAD proposed the forms. Each defect is in its lowest held charge, and a group such as OH is whole unless a note says otherwise. A layer's band edges are calculated apart, in the same functional on a k-mesh, and lined up by the potential at its inner atoms. They are the bulk material's, and lack a thin layer's confinement, though a monolayer's are those of the lone sheet. A crystal's have r²SCAN's shift from spin–orbit coupling, which nothing else has, and a glass's lie in the tails of its bands. Against 10 measured activation energies of H₂'s reaction with dangling bonds and of the H's loss, with zero-point terms, HSE06 was 0.35 eV off on average (16% of their size). That missed our marks, but beat predicting no change between like cases. The others' mean misses were: HISS 0.36 eV (17%), r²SCAN 0.39 eV (18%). At the Si and Ge of a channel, its barriers counted from H₂ in the gas were on average 0.33 eV too low (21%), and its energies to free an H atom 0.48 eV too high (18%). Some of the measured barriers count from H₂ dissolved in the oxide, which could move that first error by 0.1 eV (6%) either way. Those are all in Si, SiGe, SiC or SiO₂, and no other material's, passivant's or step's energy was checked. r²SCAN's anharmonic X–H stretches were on average 2.6% from 12 measured ones, some of them on free surfaces. That failed our check, as it did no better between like cases than predicting no change. Against 10 measured levels of dangling bonds at Si and SiC under SiO₂, HSE06 was 0.58 eV off on average (28% of the gap). That failed our check, as it did no better between like cases than predicting no change. On Si its +1/0 levels were on average 0.31 eV too low (28%), and its 0/−1 levels 0.13 eV too high (12%). On SiC those of a C adatom over a second-layer C, which may not be the measured centre, were 2.01 eV too high (62%). On the hollow site, which was tried afterwards, its +1/0 level was 0.43 eV too low (13%), and its 0/−1 level 0.92 eV too high (28%). Against 46 measured levels of main-group defects in bulk crystals, placed in the middle of such stacks' channels, HSE06 gave a value for 43, and was 0.13 eV off on average (7% of the gap). That missed our marks, but beat predicting no change between like cases. Against 24 measured levels of transition metals placed likewise, HSE06 was 0.18 eV off on average (13% of the gap). That passed our check. Against 9 measured levels in insulators, which are less surely assigned, HSE06 gave a value for 7, and was 0.54 eV off on average (8% of the insulator's calculated gap), mostly too low. That missed our marks, but beat predicting no change between like cases. Against 36 measured valence offsets at insulators, HSE06 was 0.73 eV off on average (36% of their size), mostly too low. That missed our marks, but beat predicting no change between like cases. HSE06's isotropic hyperfine couplings were a median of 22% from 9 measured ones. That missed our marks, but beat predicting no change between like cases. For Si₃N₄ on the polar faces of Al₀.₂₅Ga₀.₇₅N, the HSE06 barrier for holes from Al₀.₂₅Ga₀.₇₅N into amorphous Si₃N₄, at its (0001) face, is 0.83 eV (19% of the latter layer's calculated gap) under one laboratory's measurement. For Si₃N₄ on the polar faces of Al₀.₂₅Ga₀.₇₅N, the HSE06 barrier for electrons from Al₀.₂₅Ga₀.₇₅N into amorphous Si₃N₄, at its (0001) face, is 0.70 eV (94%) over one laboratory's measurement. At the nitride's K centre (a dangling bond on Si with three N behind it), HSE06 had the neutral's spin on that Si, as measured, at 6 of 6 sites, and the measured negative U at 2 of 6 sites (with no value at 1). The mean of its two levels was 1.22 eV too low (27% of the gap). This is no independent check. "], "members": [{"member": "at a depth of 1.4 Å (N133, which was bonded to four Ga)", "note": "At mid-gap HSE06 has the charge +1 when bare, and +1 with the passivant.", "HSE06": 7.77, "HISS": 8.06, "r²SCAN": 8.11}, {"member": "at a depth of 3.9 Å (N104, which was bonded to four Ga)", "note": "At mid-gap HSE06 has the charge +1 when bare, and +1 with the passivant.", "HSE06": 7.8, "HISS": 8.07, "r²SCAN": 8.14}, {"member": "at a depth of 6.4 Å (N63, which was bonded to two Al and two Ga)", "note": "At mid-gap HSE06 has the charge +1 when bare, and +1 with the passivant. Bare: In charge −1 the atoms ended in different forms in HSE06 and r²SCAN, so part of their difference is one of structure.", "HSE06": 8.65, "HISS": 8.92, "r²SCAN": 9.03}], "agreement": {"margin": 0.05, "all methods": {"on_each_member's_sign": {"agree": 3, "disagree": 0}, "on_each_pair's_order": {"agree": 2, "disagree": 0, "too_close_to_tell": 1}}, "HISS against HSE06": {"on_each_member's_sign": {"agree": 3, "disagree": 0}, "on_each_pair's_order": {"agree": 2, "disagree": 0, "too_close_to_tell": 1}, "mean_difference": 0.277, "mean_absolute_difference_as_percent_of_the_mean_size": 3.4, "mean_absolute_difference_in_changes_between_members_as_percent_of_their_mean_size": 2.3}, "r²SCAN against HSE06": {"on_each_member's_sign": {"agree": 3, "disagree": 0}, "on_each_pair's_order": {"agree": 2, "disagree": 0, "too_close_to_tell": 1}, "mean_difference": 0.353, "mean_absolute_difference_as_percent_of_the_mean_size": 4.4, "mean_absolute_difference_in_changes_between_members_as_percent_of_their_mean_size": 4.5}}}, {"quantity": "the energy that passivation takes up, in eV, with atoms exchanged with their elements and the Fermi level at mid-gap in Al₀.₂₅Ga₀.₇₅N", "methods_and_checks": ["Plane-wave PAW DFT, with waves that fade out about a cutoff of 510 eV and end at 561, the one k-point (¼, ¼, ¼) and 0.01 eV of Gaussian smearing. The meta-GGA r²SCAN and the screened hybrid HSE06 each relaxed all the atoms, at a fixed lattice. The learned potential PET-MAD proposed the forms. Each defect is in its lowest held charge, and a group such as OH is whole unless a note says otherwise. A layer's band edges are calculated apart, in the same functional on a k-mesh, and lined up by the potential at its inner atoms. They are the bulk material's, and lack a thin layer's confinement, though a monolayer's are those of the lone sheet. A crystal's have r²SCAN's shift from spin–orbit coupling, which nothing else has, and a glass's lie in the tails of its bands. Against 10 measured activation energies of H₂'s reaction with dangling bonds and of the H's loss, with zero-point terms, HSE06 was 0.35 eV off on average (16% of their size). That missed our marks, but beat predicting no change between like cases. The others' mean misses were: HISS 0.36 eV (17%), r²SCAN 0.39 eV (18%). At the Si and Ge of a channel, its barriers counted from H₂ in the gas were on average 0.33 eV too low (21%), and its energies to free an H atom 0.48 eV too high (18%). Some of the measured barriers count from H₂ dissolved in the oxide, which could move that first error by 0.1 eV (6%) either way. Those are all in Si, SiGe, SiC or SiO₂, and no other material's, passivant's or step's energy was checked. r²SCAN's anharmonic X–H stretches were on average 2.6% from 12 measured ones, some of them on free surfaces. That failed our check, as it did no better between like cases than predicting no change. Against 10 measured levels of dangling bonds at Si and SiC under SiO₂, HSE06 was 0.58 eV off on average (28% of the gap). That failed our check, as it did no better between like cases than predicting no change. On Si its +1/0 levels were on average 0.31 eV too low (28%), and its 0/−1 levels 0.13 eV too high (12%). On SiC those of a C adatom over a second-layer C, which may not be the measured centre, were 2.01 eV too high (62%). On the hollow site, which was tried afterwards, its +1/0 level was 0.43 eV too low (13%), and its 0/−1 level 0.92 eV too high (28%). Against 46 measured levels of main-group defects in bulk crystals, placed in the middle of such stacks' channels, HSE06 gave a value for 43, and was 0.13 eV off on average (7% of the gap). That missed our marks, but beat predicting no change between like cases. Against 24 measured levels of transition metals placed likewise, HSE06 was 0.18 eV off on average (13% of the gap). That passed our check. Against 9 measured levels in insulators, which are less surely assigned, HSE06 gave a value for 7, and was 0.54 eV off on average (8% of the insulator's calculated gap), mostly too low. That missed our marks, but beat predicting no change between like cases. Against 36 measured valence offsets at insulators, HSE06 was 0.73 eV off on average (36% of their size), mostly too low. That missed our marks, but beat predicting no change between like cases. HSE06's isotropic hyperfine couplings were a median of 22% from 9 measured ones. That missed our marks, but beat predicting no change between like cases. For Si₃N₄ on the polar faces of Al₀.₂₅Ga₀.₇₅N, the HSE06 barrier for holes from Al₀.₂₅Ga₀.₇₅N into amorphous Si₃N₄, at its (0001) face, is 0.83 eV (19% of the latter layer's calculated gap) under one laboratory's measurement. For Si₃N₄ on the polar faces of Al₀.₂₅Ga₀.₇₅N, the HSE06 barrier for electrons from Al₀.₂₅Ga₀.₇₅N into amorphous Si₃N₄, at its (0001) face, is 0.70 eV (94%) over one laboratory's measurement. At the nitride's K centre (a dangling bond on Si with three N behind it), HSE06 had the neutral's spin on that Si, as measured, at 6 of 6 sites, and the measured negative U at 2 of 6 sites (with no value at 1). The mean of its two levels was 1.22 eV too low (27% of the gap). This is no independent check. "], "members": [{"member": "at a depth of 1.4 Å (N133, which was bonded to four Ga)", "note": "At mid-gap HSE06 has the charge +1 when bare, and +1 with the passivant.", "HSE06": -5.05, "HISS": -5.53, "r²SCAN": -5.28}, {"member": "at a depth of 3.9 Å (N104, which was bonded to four Ga)", "note": "At mid-gap HSE06 has the charge +1 when bare, and +1 with the passivant.", "HSE06": -5.08, "HISS": -5.53, "r²SCAN": -5.31}, {"member": "at a depth of 6.4 Å (N63, which was bonded to two Al and two Ga)", "note": "At mid-gap HSE06 has the charge +1 when bare, and +1 with the passivant. Bare: In charge −1 the atoms ended in different forms in HSE06 and r²SCAN, so part of their difference is one of structure.", "HSE06": -5.94, "HISS": -6.39, "r²SCAN": -6.21}], "agreement": {"margin": 0.05, "all methods": {"on_each_member's_sign": {"agree": 3, "disagree": 0}, "on_each_pair's_order": {"agree": 2, "disagree": 0, "too_close_to_tell": 1}}, "HISS against HSE06": {"on_each_member's_sign": {"agree": 3, "disagree": 0}, "on_each_pair's_order": {"agree": 2, "disagree": 0, "too_close_to_tell": 1}, "mean_difference": -0.46, "mean_absolute_difference_as_percent_of_the_mean_size": 8.6, "mean_absolute_difference_in_changes_between_members_as_percent_of_their_mean_size": 3.4}, "r²SCAN against HSE06": {"on_each_member's_sign": {"agree": 3, "disagree": 0}, "on_each_pair's_order": {"agree": 2, "disagree": 0, "too_close_to_tell": 1}, "mean_difference": -0.243, "mean_absolute_difference_as_percent_of_the_mean_size": 4.5, "mean_absolute_difference_in_changes_between_members_as_percent_of_their_mean_size": 4.5}}}, {"quantity": "the level +1/−1 with the passivant, in eV over the valence edge of Al₀.₂₅Ga₀.₇₅N", "methods_and_checks": ["Plane-wave PAW DFT, with waves that fade out about a cutoff of 510 eV and end at 561, the one k-point (¼, ¼, ¼) and 0.01 eV of Gaussian smearing. The meta-GGA r²SCAN and the screened hybrid HSE06 each relaxed all the atoms, at a fixed lattice. The learned potential PET-MAD proposed the forms. Each defect is in its lowest held charge, and a group such as OH is whole unless a note says otherwise. A layer's band edges are calculated apart, in the same functional on a k-mesh, and lined up by the potential at its inner atoms. They are the bulk material's, and lack a thin layer's confinement, though a monolayer's are those of the lone sheet. A crystal's have r²SCAN's shift from spin–orbit coupling, which nothing else has, and a glass's lie in the tails of its bands. Against 10 measured activation energies of H₂'s reaction with dangling bonds and of the H's loss, with zero-point terms, HSE06 was 0.35 eV off on average (16% of their size). That missed our marks, but beat predicting no change between like cases. The others' mean misses were: HISS 0.36 eV (17%), r²SCAN 0.39 eV (18%). At the Si and Ge of a channel, its barriers counted from H₂ in the gas were on average 0.33 eV too low (21%), and its energies to free an H atom 0.48 eV too high (18%). Some of the measured barriers count from H₂ dissolved in the oxide, which could move that first error by 0.1 eV (6%) either way. Those are all in Si, SiGe, SiC or SiO₂, and no other material's, passivant's or step's energy was checked. r²SCAN's anharmonic X–H stretches were on average 2.6% from 12 measured ones, some of them on free surfaces. That failed our check, as it did no better between like cases than predicting no change. Against 10 measured levels of dangling bonds at Si and SiC under SiO₂, HSE06 was 0.58 eV off on average (28% of the gap). That failed our check, as it did no better between like cases than predicting no change. On Si its +1/0 levels were on average 0.31 eV too low (28%), and its 0/−1 levels 0.13 eV too high (12%). On SiC those of a C adatom over a second-layer C, which may not be the measured centre, were 2.01 eV too high (62%). On the hollow site, which was tried afterwards, its +1/0 level was 0.43 eV too low (13%), and its 0/−1 level 0.92 eV too high (28%). Against 46 measured levels of main-group defects in bulk crystals, placed in the middle of such stacks' channels, HSE06 gave a value for 43, and was 0.13 eV off on average (7% of the gap). That missed our marks, but beat predicting no change between like cases. Against 24 measured levels of transition metals placed likewise, HSE06 was 0.18 eV off on average (13% of the gap). That passed our check. Against 9 measured levels in insulators, which are less surely assigned, HSE06 gave a value for 7, and was 0.54 eV off on average (8% of the insulator's calculated gap), mostly too low. That missed our marks, but beat predicting no change between like cases. Against 36 measured valence offsets at insulators, HSE06 was 0.73 eV off on average (36% of their size), mostly too low. That missed our marks, but beat predicting no change between like cases. HSE06's isotropic hyperfine couplings were a median of 22% from 9 measured ones. That missed our marks, but beat predicting no change between like cases. For Si₃N₄ on the polar faces of Al₀.₂₅Ga₀.₇₅N, the HSE06 barrier for holes from Al₀.₂₅Ga₀.₇₅N into amorphous Si₃N₄, at its (0001) face, is 0.83 eV (19% of the latter layer's calculated gap) under one laboratory's measurement. For Si₃N₄ on the polar faces of Al₀.₂₅Ga₀.₇₅N, the HSE06 barrier for electrons from Al₀.₂₅Ga₀.₇₅N into amorphous Si₃N₄, at its (0001) face, is 0.70 eV (94%) over one laboratory's measurement. At the nitride's K centre (a dangling bond on Si with three N behind it), HSE06 had the neutral's spin on that Si, as measured, at 6 of 6 sites, and the measured negative U at 2 of 6 sites (with no value at 1). The mean of its two levels was 1.22 eV too low (27% of the gap). This is no independent check. "], "members": [{"member": "at a depth of 1.4 Å (N133, which was bonded to four Ga)", "HSE06": 4.03, "HISS": 4.48, "TASK": 3.72}, {"member": "at a depth of 3.9 Å (N104, which was bonded to four Ga)", "HSE06": 3.82, "HISS": 4.37, "TASK": 3.61}, {"member": "at a depth of 6.4 Å (N63, which was bonded to two Al and two Ga)", "note": "Bare: In charge −1 the atoms ended in different forms in HSE06 and r²SCAN, so part of their difference is one of structure.", "HSE06": 3.88, "HISS": 4.42, "TASK": 3.65}], "agreement": {"margin": 0.05, "HISS against HSE06": {"on_each_member's_sign": {"agree": 3, "disagree": 0}, "on_each_pair's_order": {"agree": 2, "disagree": 0, "too_close_to_tell": 1}, "mean_difference": 0.513, "mean_absolute_difference_as_percent_of_the_mean_size": 13.1, "mean_absolute_difference_in_changes_between_members_as_percent_of_their_mean_size": 47.6}, "TASK against HSE06": {"on_each_member's_sign": {"agree": 3, "disagree": 0}, "on_each_pair's_order": {"agree": 2, "disagree": 0, "too_close_to_tell": 1}, "mean_difference": -0.25, "mean_absolute_difference_as_percent_of_the_mean_size": 6.4, "mean_absolute_difference_in_changes_between_members_as_percent_of_their_mean_size": 47.6}}}, {"quantity": "the level +1/0 with the passivant, in eV over the valence edge of Al₀.₂₅Ga₀.₇₅N", "methods_and_checks": ["Plane-wave PAW DFT, with waves that fade out about a cutoff of 510 eV and end at 561, the one k-point (¼, ¼, ¼) and 0.01 eV of Gaussian smearing. The meta-GGA r²SCAN and the screened hybrid HSE06 each relaxed all the atoms, at a fixed lattice. The learned potential PET-MAD proposed the forms. Each defect is in its lowest held charge, and a group such as OH is whole unless a note says otherwise. A layer's band edges are calculated apart, in the same functional on a k-mesh, and lined up by the potential at its inner atoms. They are the bulk material's, and lack a thin layer's confinement, though a monolayer's are those of the lone sheet. A crystal's have r²SCAN's shift from spin–orbit coupling, which nothing else has, and a glass's lie in the tails of its bands. Against 10 measured activation energies of H₂'s reaction with dangling bonds and of the H's loss, with zero-point terms, HSE06 was 0.35 eV off on average (16% of their size). That missed our marks, but beat predicting no change between like cases. The others' mean misses were: HISS 0.36 eV (17%), r²SCAN 0.39 eV (18%). At the Si and Ge of a channel, its barriers counted from H₂ in the gas were on average 0.33 eV too low (21%), and its energies to free an H atom 0.48 eV too high (18%). Some of the measured barriers count from H₂ dissolved in the oxide, which could move that first error by 0.1 eV (6%) either way. Those are all in Si, SiGe, SiC or SiO₂, and no other material's, passivant's or step's energy was checked. r²SCAN's anharmonic X–H stretches were on average 2.6% from 12 measured ones, some of them on free surfaces. That failed our check, as it did no better between like cases than predicting no change. Against 10 measured levels of dangling bonds at Si and SiC under SiO₂, HSE06 was 0.58 eV off on average (28% of the gap). That failed our check, as it did no better between like cases than predicting no change. On Si its +1/0 levels were on average 0.31 eV too low (28%), and its 0/−1 levels 0.13 eV too high (12%). On SiC those of a C adatom over a second-layer C, which may not be the measured centre, were 2.01 eV too high (62%). On the hollow site, which was tried afterwards, its +1/0 level was 0.43 eV too low (13%), and its 0/−1 level 0.92 eV too high (28%). Against 46 measured levels of main-group defects in bulk crystals, placed in the middle of such stacks' channels, HSE06 gave a value for 43, and was 0.13 eV off on average (7% of the gap). That missed our marks, but beat predicting no change between like cases. Against 24 measured levels of transition metals placed likewise, HSE06 was 0.18 eV off on average (13% of the gap). That passed our check. Against 9 measured levels in insulators, which are less surely assigned, HSE06 gave a value for 7, and was 0.54 eV off on average (8% of the insulator's calculated gap), mostly too low. That missed our marks, but beat predicting no change between like cases. Against 36 measured valence offsets at insulators, HSE06 was 0.73 eV off on average (36% of their size), mostly too low. That missed our marks, but beat predicting no change between like cases. HSE06's isotropic hyperfine couplings were a median of 22% from 9 measured ones. That missed our marks, but beat predicting no change between like cases. For Si₃N₄ on the polar faces of Al₀.₂₅Ga₀.₇₅N, the HSE06 barrier for holes from Al₀.₂₅Ga₀.₇₅N into amorphous Si₃N₄, at its (0001) face, is 0.83 eV (19% of the latter layer's calculated gap) under one laboratory's measurement. For Si₃N₄ on the polar faces of Al₀.₂₅Ga₀.₇₅N, the HSE06 barrier for electrons from Al₀.₂₅Ga₀.₇₅N into amorphous Si₃N₄, at its (0001) face, is 0.70 eV (94%) over one laboratory's measurement. At the nitride's K centre (a dangling bond on Si with three N behind it), HSE06 had the neutral's spin on that Si, as measured, at 6 of 6 sites, and the measured negative U at 2 of 6 sites (with no value at 1). The mean of its two levels was 1.22 eV too low (27% of the gap). This is no independent check. "], "members": [{"member": "at a depth of 3.9 Å (N104, which was bonded to four Ga)", "note": "In HSE06 these two charges are never the lowest together.", "HSE06": 3.86, "HISS": 4.42, "TASK": 3.67}, {"member": "at a depth of 6.4 Å (N63, which was bonded to two Al and two Ga)", "note": "In HSE06 these two charges are never the lowest together. Bare: In charge −1 the atoms ended in different forms in HSE06 and r²SCAN, so part of their difference is one of structure.", "HSE06": 4.04, "HISS": 4.6, "TASK": 3.92}], "agreement": {"margin": 0.05, "HISS against HSE06": {"on_each_member's_sign": {"agree": 2, "disagree": 0}, "on_each_pair's_order": {"agree": 1, "disagree": 0}, "mean_difference": 0.56, "mean_absolute_difference_as_percent_of_the_mean_size": 14.2, "mean_absolute_difference_in_changes_between_members_as_percent_of_their_mean_size": 0.0}, "TASK against HSE06": {"on_each_member's_sign": {"agree": 2, "disagree": 0}, "on_each_pair's_order": {"agree": 1, "disagree": 0}, "mean_difference": -0.155, "mean_absolute_difference_as_percent_of_the_mean_size": 3.9, "mean_absolute_difference_in_changes_between_members_as_percent_of_their_mean_size": 38.9}}}, {"quantity": "the level 0/−1 with the passivant, in eV over the valence edge of Al₀.₂₅Ga₀.₇₅N", "methods_and_checks": ["Plane-wave PAW DFT, with waves that fade out about a cutoff of 510 eV and end at 561, the one k-point (¼, ¼, ¼) and 0.01 eV of Gaussian smearing. The meta-GGA r²SCAN and the screened hybrid HSE06 each relaxed all the atoms, at a fixed lattice. The learned potential PET-MAD proposed the forms. Each defect is in its lowest held charge, and a group such as OH is whole unless a note says otherwise. A layer's band edges are calculated apart, in the same functional on a k-mesh, and lined up by the potential at its inner atoms. They are the bulk material's, and lack a thin layer's confinement, though a monolayer's are those of the lone sheet. A crystal's have r²SCAN's shift from spin–orbit coupling, which nothing else has, and a glass's lie in the tails of its bands. Against 10 measured activation energies of H₂'s reaction with dangling bonds and of the H's loss, with zero-point terms, HSE06 was 0.35 eV off on average (16% of their size). That missed our marks, but beat predicting no change between like cases. The others' mean misses were: HISS 0.36 eV (17%), r²SCAN 0.39 eV (18%). At the Si and Ge of a channel, its barriers counted from H₂ in the gas were on average 0.33 eV too low (21%), and its energies to free an H atom 0.48 eV too high (18%). Some of the measured barriers count from H₂ dissolved in the oxide, which could move that first error by 0.1 eV (6%) either way. Those are all in Si, SiGe, SiC or SiO₂, and no other material's, passivant's or step's energy was checked. r²SCAN's anharmonic X–H stretches were on average 2.6% from 12 measured ones, some of them on free surfaces. That failed our check, as it did no better between like cases than predicting no change. Against 10 measured levels of dangling bonds at Si and SiC under SiO₂, HSE06 was 0.58 eV off on average (28% of the gap). That failed our check, as it did no better between like cases than predicting no change. On Si its +1/0 levels were on average 0.31 eV too low (28%), and its 0/−1 levels 0.13 eV too high (12%). On SiC those of a C adatom over a second-layer C, which may not be the measured centre, were 2.01 eV too high (62%). On the hollow site, which was tried afterwards, its +1/0 level was 0.43 eV too low (13%), and its 0/−1 level 0.92 eV too high (28%). Against 46 measured levels of main-group defects in bulk crystals, placed in the middle of such stacks' channels, HSE06 gave a value for 43, and was 0.13 eV off on average (7% of the gap). That missed our marks, but beat predicting no change between like cases. Against 24 measured levels of transition metals placed likewise, HSE06 was 0.18 eV off on average (13% of the gap). That passed our check. Against 9 measured levels in insulators, which are less surely assigned, HSE06 gave a value for 7, and was 0.54 eV off on average (8% of the insulator's calculated gap), mostly too low. That missed our marks, but beat predicting no change between like cases. Against 36 measured valence offsets at insulators, HSE06 was 0.73 eV off on average (36% of their size), mostly too low. That missed our marks, but beat predicting no change between like cases. HSE06's isotropic hyperfine couplings were a median of 22% from 9 measured ones. That missed our marks, but beat predicting no change between like cases. For Si₃N₄ on the polar faces of Al₀.₂₅Ga₀.₇₅N, the HSE06 barrier for holes from Al₀.₂₅Ga₀.₇₅N into amorphous Si₃N₄, at its (0001) face, is 0.83 eV (19% of the latter layer's calculated gap) under one laboratory's measurement. For Si₃N₄ on the polar faces of Al₀.₂₅Ga₀.₇₅N, the HSE06 barrier for electrons from Al₀.₂₅Ga₀.₇₅N into amorphous Si₃N₄, at its (0001) face, is 0.70 eV (94%) over one laboratory's measurement. At the nitride's K centre (a dangling bond on Si with three N behind it), HSE06 had the neutral's spin on that Si, as measured, at 6 of 6 sites, and the measured negative U at 2 of 6 sites (with no value at 1). The mean of its two levels was 1.22 eV too low (27% of the gap). This is no independent check. "], "members": [{"member": "at a depth of 3.9 Å (N104, which was bonded to four Ga)", "note": "In HSE06 these two charges are never the lowest together.", "HSE06": 3.78, "HISS": 4.33, "TASK": 3.55}, {"member": "at a depth of 6.4 Å (N63, which was bonded to two Al and two Ga)", "note": "In HSE06 these two charges are never the lowest together. Bare: In charge −1 the atoms ended in different forms in HSE06 and r²SCAN, so part of their difference is one of structure.", "HSE06": 3.72, "HISS": 4.24, "TASK": 3.38}], "agreement": {"margin": 0.05, "HISS against HSE06": {"on_each_member's_sign": {"agree": 2, "disagree": 0}, "on_each_pair's_order": {"agree": 1, "disagree": 0}, "mean_difference": 0.535, "mean_absolute_difference_as_percent_of_the_mean_size": 14.3, "mean_absolute_difference_in_changes_between_members_as_percent_of_their_mean_size": 50.0}, "TASK against HSE06": {"on_each_member's_sign": {"agree": 2, "disagree": 0}, "on_each_pair's_order": {"agree": 1, "disagree": 0}, "mean_difference": -0.285, "mean_absolute_difference_as_percent_of_the_mean_size": 7.6, "mean_absolute_difference_in_changes_between_members_as_percent_of_their_mean_size": 183.3}}}]}